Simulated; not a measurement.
{"formula": "La3Ni", "space_group": "Pnma", "property": "relaxed structure and ground state", "method": {"name": "PBEsol", "program": "VASP 6.6.1", "in_general": "The crystal is relaxed with density functional theory in VASP, a plane-wave PAW code, using PBEsol, a GGA functional, with spin. DFT starts from a learned potential's guess (PET-MAD or PET-OMat) where that lies near the starting structure, and from the starting structure too where the guess goes far. A few collinear magnetic orders are tried wherever a moment survives, and the relaxation keeps the starting symmetry unless such an order lowers it. All this is at 0 K, for perfectly ordered crystals, without zero-point energy, spin–orbit coupling, a Hubbard U or long-range dispersion forces. VASP gives the energies, forces and stresses, and our own optimiser moves the atoms and the cell, with the stress corrected for the finite cutoff."}, "structure": {"cell": {"a": 7.015, "b": 9.993, "c": 6.455}, "sites": [["La", "4c", 0.0359, 0.25, 0.1451], ["La", "8d", 0.1674, 0.0658, 0.6691], ["Ni", "4c", 0.379, 0.25, 0.9225]], "relaxed_in": "PBEsol", "starting_structure": "a calculated one from the Materials Project", "before_relaxation": {"space_group": "Pnma", "cell": {"a": 7.111, "b": 10.253, "c": 6.682}, "sites": [["La", "4c", 0.0423, 0.25, 0.1447], ["La", "8d", 0.1628, 0.0697, 0.6754], ["Ni", "4c", 0.3789, 0.25, 0.9331]]}}, "values": {"volume_Å3_per_atom": 28.28, "density_g_per_cm3": 6.98, "formation_energy_eV_per_atom": -0.167, "band_gap_eV": 0.0, "magnetic_order": "none"}, "notes_on_the_results": {"notes": ["Relaxed La₃Ni: space group Pnma, 16 atoms in the primitive cell, 28.28 Å³ per atom, 6.98 g/cm³", "Neighbours: La1 has 2 Ni at 2.80 and 3.00 Å (142° apart) and 12 La at 3.67 to 3.96 Å [1 more Ni at 3.83 Å]. La2 has 3 Ni (1 at 2.80, 1 at 2.87 and 1 at 3.55 Å, the nearest two 94° apart) and 11 La at 3.47 to 3.96 Å. Ni has 8 La (6 at 2.80 to 3.00 and 2 at 3.55 Å).", "Formation energy: −0.167 eV per atom, from double hcp La (space group P6_3/mmc) and ferromagnetic fcc Ni (space group Fm-3m).", "Magnetism: no moments. No lower state came from starting with parallel or opposed spins.", "Band gap (PBEsol): none, so it is a metal. The density of states at the Fermi level, averaged over about 0.1 eV, is 1.10 per eV per atom."]}, "run_times": {"this_calculation": ["VASP, PBEsol single point, 12 runs (16 atoms): from 4.0 min (96 k-points) to 9.4 min (72 k-points, spin-polarised, light settings) on 32 vCPUs, summing to 83 min.", "The learned potential PET-OMat, finite-difference Hessian to precondition DFT's relaxation (16 atoms): 10 s on 4 vCPUs (AMD EPYC).", "VASP, PBEsol relaxation (16 atoms, 54 k-points, 5 steps): 15 min on 32 vCPUs (Intel Xeon).", "VASP, PBEsol single point with band energies (16 atoms, 96 k-points, bands at 72 k-points): 12 min on 32 vCPUs (Intel Xeon).", "Together these used 59 vCPU-hours."]}}